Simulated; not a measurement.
{"formula": "La2Ni6B", "space_group": "R-3m", "property": "orbital make-up of the electronic states", "method": {"name": "r²SCAN, with Löwdin's projections of the states", "program": "our DFT code", "known_error": "In our tests on 61 crystals, our DFT code and VASP agreed within 0.05 eV on a centre and 1 point on a share nine times in ten, but another choice of orbitals often changes a share by 10 to 60% of itself, and typically moves a centre by 0.1 eV, or by 0.3 for an early metal's d and 0.7 for a metal's p."}, "notes": ["Our DFT code projects the states on free atoms' orbitals, made orthogonal by Löwdin's method, and our own script averages over energy, so counts and shares are approximate.", "A shell's centre is the mean energy of the middle 80% of its filled states, over all its element's atoms, and its marks are the means around their 10% and 90% points. Its count includes its share of the bonds, so a formally empty shell has one too.", "Energies are from the Fermi level, and states are counted down to −12 eV, or −17 for La 5d and B 2p. A shell may have gaps between its marks, so its centre is a mean and needn't be a level. Weight in a distant band can pull a mark far out, and the centre too.", "Densities of states are of both spins, and are converged to about 5%, except beside narrow peaks and in dips. Those at the Fermi level are averaged over about 0.1 eV, so beside a steep edge they take in its tail.", "The rest of the states lies in shells that aren't named, such as most elements' outer s, or in no orbital, as between the atoms. Most metals' empty p shells aren't projected on, so their neighbours' counts and shares take in part of that weight.", "The d shell of La is wide enough to take in part of the neighbours' states, so its weight in the filled states and at the Fermi level can be too high.", "The f shell of La is empty in the free atom, so its count is mixed in from other states, and its weight in the filled states and at the Fermi level depends much on the projection."], "values": {"filled_shells": {"La 5d": {"electrons_per_atom": 2.6, "centre_eV": -3.29, "lower_mark_eV": -5.7, "upper_mark_eV": -1.4}, "La 4f": {"electrons_per_atom": 0.3, "centre_eV": -2.28, "lower_mark_eV": -3.7, "upper_mark_eV": -1.1}, "Ni 3d": {"electrons_per_atom": 8.9, "centre_eV": -2.18, "lower_mark_eV": -3.5, "upper_mark_eV": -1.2}, "B 2p": {"electrons_per_atom": 2.8, "centre_eV": -3.91, "lower_mark_eV": -5.4, "upper_mark_eV": -1.1}}, "states_at_the_fermi_level_per_eV_per_atom": 0.31, "mean_states_per_eV_per_atom_in_ranges_from_the_fermi_level": {"−1.5 to 0 eV": 0.85, "−0.3 to 0 eV": 0.28, "0 to 0.3 eV": 0.49, "0 to 1.5 eV": 0.6}, "shares_at_the_fermi_level_percent": {"Ni 3d": 55, "B 2p": 15, "La 5d": 12, "La 4f": 2, "the rest": 16}, "states_at_the_fermi_level_per_eV_per_atom_of_its_element": {"La 5d": 0.16, "La 4f": 0.032, "Ni 3d": 0.25, "B 2p": 0.42}}, "structure": {"cell": {"a": 5.461, "c": 14.768}, "sites": [["La", "6c", 0, 0, 0.2593], ["Ni", "18h", 0.1657, 0.8343, 0.5725], ["B", "3a", 0, 0, 0]], "relaxed_in": "r²SCAN", "starting_structure": "a calculated one from the Alexandria database"}, "ground_state": {"method": "r²SCAN", "program": "our DFT code", "energy_above_hull_meV_per_atom": 172, "magnetic_order": "none"}, "notes_on_the_results": {"notes": ["Within 1.5 eV of the Fermi level the density of states, per eV and atom and averaged over about 0.1 eV, is highest (2.62) at the lower end of that range. Within 1.5 eV of the Fermi level it is lowest (0.16) at −0.55 eV."]}, "run_times": {"this_property": ["Our DFT code, r²SCAN single point with density of states (9 atoms, 8×8×8 k-mesh, 15×15×15 k-mesh for the density of states): 32 s on 16 vCPUs (Intel Xeon)."]}}